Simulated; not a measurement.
{"material": "amorphous SiO₂/largely crystalline HfO₂ with an oxide layer of Ce, at 3.6×10¹⁴ cations/cm²", "family": "thinner and thicker dipole layers between amorphous silica and largely crystalline hafnia", "design": {"dopant": "Ce", "codopant": null, "share": 50, "cations": 4}, "added_cations_1e14_per_cm2": {"Ce": 3.63}, "method": "Learned potentials made this structure. NEP89 quenched the two films, and PET-MAD relaxed them, and then, with every mass set to 25 u, melted the middle of the stack at 5000 K, held it at 3200 K for 4.5 ps, cooled it to 1400 K in 9 ps and then to 100 K, and relaxed it. r²SCAN at 500 eV (PAW, Γ point, dipole correction) then relaxed it for up to 12 steps, towards 0.12 eV/Å. Atoms tagged 0 stayed where the potentials put them, and those tagged 2 moved as one body. The undoped stacks' and crystalline oxides' values were calculated beforehand in the DFT code, with the same PAW files. A threshold shift is the vacuum step of a blank, which is the same stack with a layer of HfO₂, less this stack's. The blank's layer has as many cations as this one. What HSE06 adds to the blank is taken from a blank with eight. No cell was tested for whether bonds still join the silica to the hafnia.", "check_against_measurements": "At this dose the method failed its check. With La, Al and Y, mean shifts from the blank were 0.165 V off, where predicting no shift gives 0.166, though the three came out in the measured order. From the stack with no layer, which wasn't the check's zero, they were 0.05 V off. The measured values were interpolated or scaled from other doses, and the other elements and quantities are unchecked at this one. No measured shift was compared for Ce.", "limits": "There is no silicon channel, gate metal or fixed charge, and the layer was put at the interface by hand. The potentials have no explicit long-range electrostatics. PET-MAD's energies favour large dipoles more than r²SCAN's do, so it probably exaggerates differences between layers. The slab's free faces can set its gap. The melt's height is fixed by an assumed volume for each oxide, which the added thickness mostly repeats.", "note": "This is one small glass. Its step scatters from glass to glass by 0.6 to 1.2 V, depending on the layer, so only the mean of many is a prediction. A state's shares are as the DFT code divides it among the atoms, and another division would give other shares.", "zero_of_the_shifts": "The blank only adds HfO₂ to HfO₂, which should shift nothing, yet its vacuum step lies 0.21 ± 0.05 V from that of the stack with no layer, for an unknown cause. So the zero of these shifts is unsure by about that much, and those from the blank were mostly more negative than the measured ones.", "threshold_shift_of_all_cells_V": {"mean": -0.343, "standard_error": 0.061, "cells": 125, "mean_from_the_stack_with_no_layer": -0.133}, "r2SCAN": {"vacuum_step_hafnia_less_silica_eV": -0.362, "slab_gap_eV": 1.407, "highest_filled_state_shares": {"O": 0.95, "Si": 0.0, "Hf": 0.04, "Ce": 0.0}, "lowest_empty_state_shares": {"O": 0.04, "Si": 0.0, "Hf": 0.0, "Ce": 0.96}, "threshold_shift_V": -0.324, "largest_force_left_eV_per_angstrom": 0.108, "dopants": {"Ce": {"effective_coordination_number": 4.63, "oxygen_bond_angstrom": 2.225, "share_of_its_oxygens_on_Si": 0.39, "share_of_its_oxygens_on_Hf": 0.61}}, "Si_O_Si_bridges": 44, "oxygens_on_one_Si": 8, "O_O_bonds": 0}, "structure_from_the_learned_potentials": {"cell_angstrom": [10.5, 10.5, 28.0], "elements": "O O O Si O Si Si Si O O O O O O Si O Si Si O O O O O O Si O Si O O Si Si Si O Si O O O Si Si O O O O O O O O Si O O O Si O Si O O O O O O Si O Si O Si O Si O Si O Si O O O O O O O Hf O O O O O O Hf Hf Hf O Hf O Hf O O Hf O O O O O O O O O O Hf O O Hf O O O O Hf O Hf Hf O O O O Hf O Hf O O Hf O O O Hf Hf O O Hf Hf Hf Hf O Hf Hf O O Hf Ce Ce O O O O O O O Ce Ce O", "tags": "101000111111111001111000110001010101111100111011101011100000001001110000112112112122122211111222121211211222112211112222212112211111212222212221111111111111", "positions_angstrom": [[5.755, 7.894, 11.55], [4.009, 0.845, 5.87], [2.11, 1.068, 11.519], [4.506, 9.771, 5.985], [3.148, 3.468, 6.337], [2.521, 4.906, 6.934], [2.981, 5.042, 9.903], [9.219, 2.944, 9.362], [4.616, 10.149, 12.311], [9.438, 5.126, 12.152], [7.403, 5.301, 14.149], [9.748, 8.554, 12.461], [1.441, 5.151, 10.482], [5.383, 3.937, 15.042], [3.589, 1.481, 14.896], [4.399, 2.02, 8.23], [7.486, 9.611, 6.176], [4.54, 2.64, 9.696], [2.215, 0.602, 14.794], [4.631, 1.518, 10.822], [7.41, 9.991, 12.099], [7.993, 0.663, 6.035], [10.472, 0.589, 6.42], [8.596, 8.468, 5.762], [5.89, 9.51, 11.483], [6.769, 5.68, 10.661], [9.773, 7.464, 6.318], [3.448, 8.718, 5.274], [9.188, 4.302, 8.447], [3.705, 1.035, 12.036], [3.411, 1.947, 6.933], [6.61, 3.874, 14.008], [0.634, 7.739, 5.429], [0.661, 1.825, 11.401], [2.069, 1.305, 7.591], [1.843, 8.829, 12.803], [0.968, 6.393, 12.603], [9.003, 9.781, 11.627], [0.487, 4.951, 11.839], [8.201, 3.231, 10.579], [2.666, 6.396, 6.226], [0.243, 10.16, 8.815], [8.932, 9.144, 10.119], [3.264, 3.488, 10.208], [0.709, 3.241, 12.344], [9.349, 5.873, 6.245], [5.873, 9.865, 9.9], [0.785, 7.945, 12.033], [0.744, 8.0, 10.378], [8.902, 1.745, 8.313], [5.858, 3.532, 9.729], [9.834, 4.478, 6.959], [4.065, 6.048, 10.591], [6.832, 4.068, 10.915], [0.161, 2.472, 9.993], [1.863, 9.152, 7.114], [10.144, 7.732, 7.895], [6.03, 9.548, 5.404], [9.42, 3.087, 6.154], [0.948, 4.583, 7.108], [9.185, 1.55, 6.713], [3.348, 5.159, 8.291], [5.554, 6.728, 10.422], [7.209, 9.273, 7.739], [2.166, 7.961, 6.0], [3.46, 2.373, 16.284], [10.257, 8.677, 9.256], [6.266, 3.748, 12.39], [1.078, 0.036, 7.475], [4.611, 9.432, 7.583], [5.838, 8.989, 8.537], [5.655, 7.423, 8.926], [0.683, 9.537, 17.057], [3.428, 5.842, 16.981], [1.652, 4.248, 22.674], [5.839, 2.4, 17.264], [3.367, 9.52, 17.097], [4.091, 0.739, 22.724], [9.764, 0.728, 17.373], [8.362, 4.337, 18.796], [1.688, 2.501, 20.717], [8.583, 9.472, 17.025], [1.651, 0.748, 22.67], [6.904, 7.742, 22.675], [0.53, 0.731, 19.05], [5.529, 4.242, 21.201], [0.281, 4.245, 21.198], [8.197, 5.991, 22.298], [0.594, 4.152, 19.049], [7.267, 2.568, 18.619], [5.955, 9.472, 17.002], [2.131, 5.81, 18.579], [7.662, 2.619, 14.249], [4.094, 4.241, 22.725], [5.529, 0.74, 21.202], [9.342, 0.744, 22.726], [0.536, 7.905, 19.08], [1.69, 9.493, 20.716], [9.394, 0.605, 15.235], [9.345, 4.243, 22.724], [3.705, 7.855, 15.261], [8.356, 7.727, 18.839], [9.66, 2.496, 20.908], [3.079, 0.86, 18.712], [5.893, 6.045, 16.986], [8.195, 9.491, 22.3], [9.665, 9.496, 20.911], [4.412, 2.491, 20.911], [7.204, 9.429, 18.639], [3.157, 3.966, 18.5], [6.939, 5.994, 20.715], [9.663, 5.993, 20.905], [7.516, 8.328, 14.531], [4.763, 4.232, 16.991], [5.791, 7.757, 19.011], [9.822, 4.362, 17.354], [8.194, 2.493, 22.301], [4.414, 9.49, 20.908], [6.94, 9.487, 20.717], [6.904, 4.245, 22.671], [1.653, 7.742, 22.668], [4.652, 0.684, 17.392], [1.69, 5.99, 20.712], [9.882, 7.741, 17.381], [8.668, 2.558, 17.028], [4.414, 5.991, 20.908], [0.278, 0.746, 21.201], [5.794, 0.598, 19.092], [10.399, 7.674, 15.287], [5.831, 4.308, 18.955], [1.978, 9.475, 18.63], [1.859, 2.456, 18.539], [9.345, 7.741, 22.721], [8.305, 0.751, 18.801], [0.281, 7.742, 21.196], [5.532, 7.74, 21.201], [2.945, 5.99, 22.297], [2.944, 2.492, 22.299], [4.094, 7.74, 22.725], [7.172, 6.044, 18.538], [2.945, 9.489, 22.299], [6.937, 2.491, 20.718], [6.901, 0.742, 22.671], [4.464, 7.623, 17.163], [7.197, 10.099, 15.089], [9.06, 6.461, 14.213], [9.977, 4.434, 15.223], [8.646, 6.084, 16.912], [0.647, 6.004, 17.312], [4.919, 0.576, 15.259], [3.062, 7.652, 18.706], [3.789, 1.988, 13.346], [9.942, 0.688, 11.817], [9.779, 2.51, 14.559], [2.058, 8.959, 15.022], [0.602, 2.434, 16.944]]}, "structure_after_r2SCAN": {"cell_angstrom": [10.5, 10.5, 28.0], "elements": "O O O Si O Si Si Si O O O O O O Si O Si Si O O O O O O Si O Si O O Si Si Si O Si O O O Si Si O O O O O O O O Si O O O Si O Si O O O O O O Si O Si O Si O Si O Si O Si O O O O O O O Hf O O O O O O Hf Hf Hf O Hf O Hf O O Hf O O O O O O O O O O Hf O O Hf O O O O Hf O Hf Hf O O O O Hf O Hf O O Hf O O O Hf Hf O O Hf Hf Hf Hf O Hf Hf O O Hf Ce Ce O O O O O O O Ce Ce O", "tags": "101000111111111001111000110001010101111100111011101011100000001001110000112112112122122211111222121211211222112211112222212112211111212222212221111111111111", "positions_angstrom": [[5.83, 7.86, 11.54], [4.009, 0.845, 5.87], [2.184, 1.037, 11.447], [4.506, 9.771, 5.985], [3.148, 3.468, 6.337], [2.521, 4.906, 6.934], [3.038, 5.028, 9.899], [9.262, 2.934, 9.344], [4.664, 10.1, 12.258], [9.497, 4.996, 12.07], [7.907, 4.444, 14.221], [9.896, 8.597, 12.398], [1.489, 5.12, 10.424], [5.422, 3.787, 14.834], [3.884, 1.266, 14.779], [4.399, 2.02, 8.23], [7.486, 9.611, 6.176], [4.606, 2.634, 9.681], [2.62, 0.267, 14.602], [4.722, 1.503, 10.788], [7.496, 9.934, 12.08], [7.993, 0.663, 6.035], [10.472, 0.589, 6.42], [8.596, 8.468, 5.762], [5.957, 9.473, 11.467], [6.837, 5.669, 10.579], [9.773, 7.464, 6.318], [3.448, 8.718, 5.274], [9.188, 4.302, 8.447], [3.774, 0.998, 11.982], [3.411, 1.947, 6.933], [6.623, 3.484, 13.839], [0.634, 7.739, 5.429], [0.743, 1.8, 11.314], [2.069, 1.305, 7.591], [2.063, 8.684, 12.579], [0.975, 6.337, 12.531], [9.091, 9.769, 11.565], [0.554, 4.88, 11.773], [8.241, 3.178, 10.563], [2.666, 6.396, 6.226], [0.243, 10.16, 8.815], [8.941, 9.103, 10.084], [3.352, 3.489, 10.228], [0.808, 3.199, 12.253], [9.349, 5.873, 6.245], [5.923, 9.854, 9.897], [0.862, 7.891, 11.941], [0.772, 7.933, 10.292], [8.902, 1.745, 8.313], [5.926, 3.527, 9.615], [9.834, 4.478, 6.959], [4.122, 6.028, 10.593], [6.883, 4.057, 10.813], [0.228, 2.472, 9.916], [1.863, 9.152, 7.114], [10.144, 7.732, 7.895], [6.03, 9.548, 5.404], [9.42, 3.087, 6.154], [0.948, 4.583, 7.108], [9.185, 1.55, 6.713], [3.348, 5.159, 8.291], [5.602, 6.711, 10.406], [7.209, 9.273, 7.739], [2.166, 7.961, 6.0], [3.741, 2.029, 16.245], [10.271, 8.662, 9.233], [6.268, 3.738, 12.262], [1.078, 0.036, 7.475], [4.611, 9.432, 7.583], [5.838, 8.989, 8.537], [5.655, 7.423, 8.926], [1.202, 9.385, 16.722], [3.94, 5.8, 16.698], [2.285, 4.128, 22.351], [6.308, 2.314, 16.962], [3.909, 9.387, 16.826], [4.724, 0.618, 22.401], [10.345, 0.619, 16.921], [8.965, 4.205, 18.459], [2.32, 2.381, 20.394], [9.112, 9.331, 16.676], [2.284, 0.627, 22.348], [7.537, 7.622, 22.352], [1.126, 0.588, 18.677], [6.162, 4.122, 20.878], [0.914, 4.124, 20.876], [8.83, 5.871, 21.976], [1.205, 4.057, 18.723], [7.805, 2.464, 18.265], [6.496, 9.399, 16.724], [2.64, 5.758, 18.278], [7.39, 2.013, 13.916], [4.727, 4.12, 22.402], [6.162, 0.62, 20.879], [9.975, 0.623, 22.404], [1.16, 7.728, 18.747], [2.322, 9.372, 20.394], [9.652, 0.602, 14.872], [9.978, 4.122, 22.401], [4.389, 7.764, 14.959], [8.959, 7.612, 18.544], [10.293, 2.375, 20.586], [3.678, 0.7, 18.551], [6.434, 5.905, 16.714], [8.828, 9.37, 21.977], [10.298, 9.376, 20.588], [5.045, 2.37, 20.588], [7.809, 9.332, 18.319], [3.717, 3.897, 18.233], [7.572, 5.873, 20.392], [10.296, 5.873, 20.582], [7.824, 8.079, 14.341], [5.251, 4.191, 16.829], [6.412, 7.655, 18.675], [10.433, 4.21, 17.039], [8.827, 2.372, 21.978], [5.047, 9.369, 20.586], [7.573, 9.367, 20.395], [7.536, 4.124, 22.348], [2.286, 7.621, 22.345], [5.166, 0.564, 17.166], [2.323, 5.869, 20.389], [10.43, 7.64, 17.083], [9.079, 2.558, 16.53], [5.047, 5.87, 20.585], [0.911, 0.626, 20.878], [6.447, 0.515, 18.774], [10.763, 7.538, 14.986], [6.435, 4.198, 18.672], [2.529, 9.372, 18.324], [2.461, 2.312, 18.209], [9.978, 7.62, 22.398], [8.924, 0.697, 18.344], [0.914, 7.622, 20.873], [6.165, 7.62, 20.878], [3.578, 5.87, 21.974], [3.577, 2.372, 21.977], [4.727, 7.62, 22.402], [7.768, 5.923, 18.242], [3.578, 9.369, 21.976], [7.57, 2.371, 20.396], [7.534, 0.621, 22.348], [5.038, 7.531, 16.917], [7.604, 9.969, 14.806], [9.275, 6.272, 14.2], [10.486, 4.369, 14.912], [9.146, 5.993, 16.573], [1.174, 5.903, 16.955], [5.3, 0.476, 15.03], [3.662, 7.558, 18.452], [3.912, 1.954, 13.285], [9.991, 0.696, 11.702], [9.475, 2.668, 14.211], [2.589, 8.642, 14.732], [1.045, 2.36, 16.737]]}, "run_times": ["melt and quench of 2 cells with the learned potential PET-MAD, 64 runs (156 atoms): 2,606 to 5,207 s each on 4 vCPUs (AMD EPYC, Intel Xeon).", "r²SCAN relaxation, 128 runs (156 atoms): 310 to 4,120 s each on 16 vCPUs (AMD EPYC, Intel Xeon).", "HSE06 single point, 4 runs (156 atoms): 414 to 1,351 s each on 16 vCPUs (AMD EPYC)."]}